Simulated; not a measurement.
{"formula": "GeSi", "space_group": "P-3m1", "property": "elastic stiffness", "method": {"name": "r²SCAN, from the stresses under strains of about 1% with the atoms relaxed, at 0 K", "program": "dft", "known_error": "In our tests of r²SCAN on semiconductors and insulators without moments, the bulk modulus was typically 6% from the measured one (167 crystals), and the shear modulus 4%, mostly too high (57). The strained cells have tetrahedra with Blöchl's correction."}, "notes": ["The constants are the independent ones, in Voigt's notation, with x along a and y in the plane of a and b.", "The first three moduli are a polycrystal's, as Hill's means of Reuss's and Voigt's bounds, and they give the sound speeds and the Debye temperature. The hydrostatic bulk modulus is a single crystal's, in the limit of zero pressure. The minimum conductivity is Cahill's estimate of what vibrations alone would carry in the same solid fully disordered, at high temperature, and isn't the crystal's.", "An elastically stable crystal can still have unstable vibrations."], "caution": "The crystal's structure or ground state is in some doubt; see the notes after the results.", "structure": {"cell": {"a": 3.908, "c": 6.463}, "sites": [["Ge", "2d", "1/3", "2/3", 0.0677], ["Si", "2d", "1/3", "2/3", 0.4413]], "relaxed_in": "r²SCAN", "starting_structure": "a calculated one from the Alexandria database"}, "values": {"bulk_modulus_GPa": 84.4, "shear_modulus_GPa": 62.3, "young_modulus_GPa": 150, "poisson_ratio": 0.2, "elastically_stable": true, "elastic_constants_GPa": {"C11": 178, "C12": 45.5, "C13": 27.5, "C33": 203, "C44": 49.7, "C14": 0.9}, "density_g_per_cm3": 3.91, "hydrostatic_bulk_modulus_GPa": 84.4, "bulk_modulus_bounds_GPa": [84.4, 84.4], "shear_modulus_bounds_GPa": [60.9, 63.7], "universal_anisotropy_index": 0.22, "bulk_over_shear_modulus": 1.35, "young_moduli_along_x_y_z_GPa": [164, 164, 196], "linear_compressibilities_along_x_y_z_per_TPa": [4.0, 4.0, 3.84], "longitudinal_sound_speed_km_per_s": 6.54, "transverse_sound_speed_km_per_s": 3.99, "mean_sound_speed_km_per_s": 4.41, "debye_temperature_K": 473, "minimum_lattice_thermal_conductivity_W_per_m_K": 1.0}, "ground_state": {"method": "r²SCAN", "program": "dft", "energy_above_hull_meV_per_atom": 27, "magnetic_order": "none"}, "notes_on_the_results": {"notes": ["The remaining notes are on the crystal's structure and ground state.", "Another structure of this formula, one from the Materials Project in space group P2_1, lies 19 meV per atom below the crystal.", "In r²SCAN, a gap as narrow as this crystal's is often half the real one, or less."]}, "run_times": {"this_property": ["r²SCAN relaxation in a fixed cell for the elastic constants, 4 runs (4 atoms, 4,332 k-points, 4 steps): 17 to 22 s each on 16 vCPUs (AMD EPYC), summing to 74 s."]}}